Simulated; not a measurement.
{"material": "amorphous Al₀.₈Sc₀.₂O₁.₅ on Si", "family": "amorphous insulators on silicon, germanium and other cubic channels", "design": {"channel": "Si", "host": "Al", "guest": "Sc", "share": 0.2, "nitrogen": 0}, "what": "one periodic stack of amorphous Al₀.₈Sc₀.₂O₁.₅ and Si(001), with two interfaces", "formula": "Al43Sc11O97Si88", "method": "A stack is periodic, with two abrupt interfaces on Si(001), and has no native oxide, interlayer, hydrogen or fixed charge. The insulator has just enough extra anions to take the electrons of the faces' cut bonds. The insulator was melted and quenched between the faces by the learned potential PET-MAD, with every mass set to 25 u, under restraints that keep the channel whole, its back bonds free of anions, the anions apart and the film unpolarised. Then r²SCAN relaxed it for up to about eight steps at one k-point, with the channel's inner planes held, and lined up the two sides by the potentials at their atoms. The insulator's edges are medians over 6 cells of the glass alone, which PET-MAD quenched and r²SCAN relaxed. They are from PBE0 with 1/ε∞ of exact exchange, in one snapshot of PET-MAD's zero-point and 300 K vibrations. The channel's edges are HSE06's at r²SCAN's lattice, with the valence edge raised as spin–orbit coupling raises r²SCAN's. The code is our DFT code, but for the channel's lattice and spin–orbit shift and the glass's ε∞, which are VASP's.", "check_against_measurements": {"summary": "This method failed its check, against internal photoemission from one group on 12 channels and photoemission from seven groups on silicon. Between channels, a change in the insulator's conduction edge over the channel's valence edge was 0.68 eV off (root mean square), where 0.5 was allowed and predicting no change gives 0.70. A change of insulator was 0.69 eV off for electrons, against 0.64, and 0.87 for holes, against 0.92. Without silica, both were about twice as far off as predicting no change. Against internal photoemission, the conduction edges of insulators other than silica lay 0.5 eV too low on silicon, on average, and 0.5 eV too high on germanium. Barriers for holes were 0.7 eV too high on average, and Al₂O₃'s and HfO₂'s on silicon 0.9 to 2.3 eV too high. Nine of the alloy channels weren't compared, SiGe among them. The channel's gap, which the barrier for electrons subtracts, is unchecked, as are the density, the permittivity and the bonds.", "properties": {}}, "caveats": ["The potential feels no long-range field, and it sets where the ions near the interface end up, and so the interface's dipole. Melting eight pairs again in r²SCAN moved their mean barriers by up to 0.7 eV, and the standard errors leave that out.", "A stack has a gap if r²SCAN gives it over 0.3 eV at its one k-point. The others are averaged in, and the mean is unsound if they are the majority.", "By our own rule, a cell is partly crystallised if its cations' strongest Bragg peak is over half a perfect crystal's. Glassy ones have 0.15 to 0.4 of it, and some lie between.", "The hybrid's gaps of these glasses can miss those of real films by about 2 eV either way. Silica's is 9.9 eV against a measured 8.9 (Afanas'ev and Stesmans, 2000)."], "why_null": "On silicon, melts by this potential put the conduction edges of Al₂O₃, AlN and ZrO₂ 0.9 to 1.7 eV below those from internal photoemission, so such melts' barriers are left null where the cations are mostly Al or mostly Zr.", "against_photoemission": "This very pair wasn't compared. In the check's Al₂O₃ on Si, the insulator's conduction edge over the channel's valence edge is 1.37 eV below the median of 4 series of measurements (whose values span 0.6 eV), and the barrier for holes is 1.87 eV above the median of 6 series of measurements (whose values span 1.0 eV). This design may miss by another amount.", "this_stack": {"electron_barrier_ev": null, "hole_barrier_ev": null, "r2scan_gap_at_one_k_point_ev": 1.242}, "mean_of_all_stacks": {"electron_barrier_ev": null, "hole_barrier_ev": null, "percent_with_a_gap": 70.0}, "partly_crystallised": false, "strongest_bragg_peak_of_the_cations": 0.28, "mean_atom_of_the_channel_faces": {"bonds_to_insulator_anions": 2.0, "bonds_to_insulator_cations": 0.0, "bonds_along_the_face": 0.0, "share_with_under_four_bonds": 0.0}, "largest_force_left_ev_angstrom": 0.075, "quench_ps": 14.1, "structure_from_learned_potential": {"lattice_angstrom": [[10.88, 0.0, 0.0], [0.0, 10.88, 0.0], [0.0, 0.0, 31.235]], "sites_fractional": [["Si", 0.0136, 0.0227, 0.4339], ["Si", 0.2298, 0.2216, 0.4413], ["Si", 0.0216, 0.5058, 0.4356], ["Si", 0.2272, 0.7162, 0.4339], ["Si", 0.5344, 0.0015, 0.4376], ["Si", 0.7318, 0.2168, 0.4337], ["Si", 0.5195, 0.5224, 0.4382], ["Si", 0.7394, 0.7172, 0.4392], ["Si", 0.1331, 0.3663, 0.3936], ["Si", 0.3784, 0.1147, 0.3981], ["Si", 0.1235, 0.8715, 0.3942], ["Si", 0.3775, 0.6202, 0.3915], ["Si", 0.6227, 0.3717, 0.3957], ["Si", 0.8765, 0.1245, 0.3883], ["Si", 0.6383, 0.8659, 0.393], ["Si", 0.8771, 0.6139, 0.3932], ["Si", 0.002, 0.2536, 0.3479], ["Si", 0.2516, 0.9973, 0.3507], ["Si", 0.9964, 0.7488, 0.3497], ["Si", 0.2514, 0.4958, 0.3486], ["Si", 0.4956, 0.2471, 0.3514], ["Si", 0.7513, 0.996, 0.3474], ["Si", 0.501, 0.7508, 0.3492], ["Si", 0.7477, 0.4943, 0.3496], ["Si", 0.125, 0.125, 0.3048], ["Si", 0.375, 0.375, 0.3048], ["Si", 0.125, 0.625, 0.3048], ["Si", 0.375, 0.875, 0.3048], ["Si", 0.625, 0.125, 0.3048], ["Si", 0.875, 0.375, 0.3048], ["Si", 0.625, 0.625, 0.3048], ["Si", 0.875, 0.875, 0.3048], ["Si", 0.0, 0.0, 0.2612], ["Si", 0.25, 0.25, 0.2612], ["Si", 0.0, 0.5, 0.2612], ["Si", 0.25, 0.75, 0.2612], ["Si", 0.5, 0.0, 0.2612], ["Si", 0.75, 0.25, 0.2612], ["Si", 0.5, 0.5, 0.2612], ["Si", 0.75, 0.75, 0.2612], ["Si", 0.125, 0.375, 0.2177], ["Si", 0.375, 0.125, 0.2177], ["Si", 0.125, 0.875, 0.2177], ["Si", 0.375, 0.625, 0.2177], ["Si", 0.625, 0.375, 0.2177], ["Si", 0.875, 0.125, 0.2177], ["Si", 0.625, 0.875, 0.2177], ["Si", 0.875, 0.625, 0.2177], ["Si", 0.0, 0.25, 0.1742], ["Si", 0.25, 0.0, 0.1742], ["Si", 0.0, 0.75, 0.1742], ["Si", 0.25, 0.5, 0.1742], ["Si", 0.5, 0.25, 0.1742], ["Si", 0.75, 0.0, 0.1742], ["Si", 0.5, 0.75, 0.1742], ["Si", 0.75, 0.5, 0.1742], ["Si", 0.125, 0.125, 0.1306], ["Si", 0.375, 0.375, 0.1306], ["Si", 0.125, 0.625, 0.1306], ["Si", 0.375, 0.875, 0.1306], ["Si", 0.625, 0.125, 0.1306], ["Si", 0.875, 0.375, 0.1306], ["Si", 0.625, 0.625, 0.1306], ["Si", 0.875, 0.875, 0.1306], ["Si", 0.997, 0.0057, 0.0857], ["Si", 0.2498, 0.2515, 0.0846], ["Si", 0.0008, 0.4984, 0.0896], ["Si", 0.2526, 0.7499, 0.0868], ["Si", 0.5006, 0.9999, 0.087], ["Si", 0.7471, 0.2502, 0.0852], ["Si", 0.4973, 0.5006, 0.084], ["Si", 0.7451, 0.7529, 0.0866], ["Si", 0.1204, 0.3828, 0.0425], ["Si", 0.3806, 0.1247, 0.0425], ["Si", 0.1292, 0.8814, 0.0457], ["Si", 0.3699, 0.625, 0.0387], ["Si", 0.6187, 0.3712, 0.0398], ["Si", 0.8722, 0.128, 0.0389], ["Si", 0.6209, 0.8766, 0.0406], ["Si", 0.8722, 0.62, 0.0486], ["Si", 0.9772, 0.2824, 0.9981], ["Si", 0.2747, 0.981, 0.0006], ["Si", 0.0018, 0.7458, 0.0096], ["Si", 0.2039, 0.5387, 0.9975], ["Si", 0.5075, 0.2326, 0.993], ["Si", 0.7222, 0.0224, 0.9963], ["Si", 0.4771, 0.7705, 0.9956], ["Si", 0.7672, 0.4852, 0.0021], ["Al", 0.0471, 0.8643, 0.8823], ["Al", 0.0482, 0.3842, 0.8263], ["O", 0.9315, 0.9684, 0.5544], ["O", 0.3557, 0.4305, 0.8794], ["O", 0.8669, 0.3839, 0.9802], ["O", 0.4756, 0.4045, 0.6535], ["O", 0.5297, 0.148, 0.7022], ["Al", 0.8471, 0.8409, 0.9284], ["Sc", 0.2314, 0.3032, 0.7307], ["O", 0.355, 0.8116, 0.5565], ["O", 0.0881, 0.0194, 0.8891], ["O", 0.0474, 0.8225, 0.6321], ["Al", 0.4887, 0.8845, 0.5324], ["O", 0.0328, 0.2487, 0.9519], ["O", 0.805, 0.2487, 0.4788], ["Al", 0.5985, 0.9837, 0.8044], ["Al", 0.1638, 0.8068, 0.7307], ["O", 0.7477, 0.3796, 0.6163], ["O", 0.2326, 0.495, 0.9498], ["Al", 0.5512, 0.5573, 0.6401], ["Al", 0.9826, 0.8596, 0.8011], ["Al", 0.1746, 0.6093, 0.6784], ["O", 0.5945, 0.2822, 0.8883], ["O", 0.6787, 0.5459, 0.6774], ["O", 0.8864, 0.2526, 0.5536], ["Al", 0.4809, 0.032, 0.6649], ["Al", 0.6912, 0.9397, 0.5942], ["O", 0.0512, 0.1758, 0.7265], ["O", 0.6458, 0.9674, 0.8602], ["O", 0.2086, 0.9717, 0.7171], ["O", 0.5362, 0.3051, 0.5532], ["Al", 0.2772, 0.7843, 0.8357], ["Al", 0.534, 0.1496, 0.5708], ["Al", 0.2534, 0.7039, 0.5306], ["O", 0.6688, 0.3921, 0.8075], ["O", 0.6803, 0.0775, 0.5624], ["O", 0.1427, 0.5976, 0.6226], ["O", 0.4616, 0.4775, 0.4825], ["Al", 0.5019, 0.3868, 0.7908], ["O", 0.4433, 0.2724, 0.8227], ["Al", 0.3683, 0.2925, 0.6308], ["O", 0.6766, 0.0947, 0.7774], ["Sc", 0.0331, 0.5005, 0.7429], ["O", 0.8133, 0.4619, 0.8825], ["O", 0.7095, 0.5648, 0.9636], ["Al", 0.4235, 0.5738, 0.8565], ["Al", 0.6725, 0.6712, 0.7163], ["O", 0.1163, 0.6189, 0.4475], ["O", 0.5035, 0.9203, 0.4793], ["O", 0.2721, 0.7306, 0.6944], ["O", 0.2545, 0.5438, 0.542], ["O", 0.4264, 0.3535, 0.7414], ["O", 0.0311, 0.8878, 0.7497], ["Al", 0.3521, 0.1439, 0.8202], ["Al", 0.3105, 0.9497, 0.5851], ["O", 0.3714, 0.8725, 0.984], ["O", 0.4349, 0.0268, 0.5556], ["Al", 0.7524, 0.8394, 0.8468], ["Sc", 0.7244, 0.6579, 0.5457], ["O", 0.5172, 0.702, 0.7353], ["O", 0.0741, 0.6642, 0.7215], ["O", 0.4477, 0.9283, 0.7128], ["Al", 0.6519, 0.4103, 0.571], ["O", 0.0704, 0.4748, 0.8743], ["O", 0.4353, 0.2784, 0.9512], ["O", 0.4742, 0.1701, 0.6226], ["O", 0.1176, 0.1221, 0.4513], ["O", 0.1717, 0.4549, 0.6992], ["O", 0.9126, 0.8245, 0.9788], ["O", 0.3079, 0.1662, 0.8747], ["O", 0.6156, 0.9625, 0.6446], ["Sc", 0.9263, 0.3174, 0.9071], ["O", 0.017, 0.429, 0.5832], ["O", 0.2795, 0.2223, 0.6723], ["Al", 0.5199, 0.3119, 0.6985], ["Al", 0.342, 0.9677, 0.7553], ["Al", 0.7596, 0.9307, 0.6739], ["O", 0.101, 0.647, 0.9895], ["Al", 0.2191, 0.5083, 0.8956], ["O", 0.9309, 0.9755, 0.4746], ["O", 0.8335, 0.1656, 0.8923], ["O", 0.8854, 0.9265, 0.8764], ["O", 0.2691, 0.6378, 0.8656], ["Al", 0.034, 0.7047, 0.5965], ["O", 0.1025, 0.7454, 0.5453], ["O", 0.627, 0.8291, 0.5579], ["O", 0.8292, 0.9283, 0.6232], ["O", 0.4842, 0.0407, 0.9143], ["O", 0.3524, 0.9641, 0.6391], ["O", 0.754, 0.467, 0.5314], ["O", 0.5747, 0.5449, 0.8822], ["Al", 0.4288, 0.7712, 0.6945], ["Sc", 0.8359, 0.0974, 0.5239], ["O", 0.5234, 0.7392, 0.9446], ["O", 0.1059, 0.8054, 0.8345], ["O", 0.2431, 0.1136, 0.7783], ["Sc", 0.9518, 0.8223, 0.5172], ["O", 0.2756, 0.8267, 0.7776], ["O", 0.6969, 0.6085, 0.7691], ["O", 0.9714, 0.4475, 0.4797], ["Al", 0.9401, 0.1637, 0.6855], ["O", 0.5937, 0.5552, 0.5853], ["Al", 0.6378, 0.6382, 0.9229], ["O", 0.0123, 0.0813, 0.6461], ["O", 0.4855, 0.6949, 0.6507], ["O", 0.2802, 0.2798, 0.4854], ["Al", 0.0905, 0.0488, 0.7597], ["O", 0.4385, 0.0121, 0.8015], ["O", 0.9098, 0.3068, 0.661], ["O", 0.4699, 0.5402, 0.8034], ["O", 0.2986, 0.8979, 0.8787], ["O", 0.745, 0.964, 0.9478], ["O", 0.2287, 0.045, 0.9579], ["O", 0.9865, 0.027, 0.8081], ["O", 0.1416, 0.3871, 0.7812], ["O", 0.93, 0.4889, 0.8047], ["O", 0.2838, 0.3573, 0.5898], ["Al", 0.2461, 0.0404, 0.9034], ["Sc", 0.6559, 0.1076, 0.9074], ["Al", 0.1691, 0.4733, 0.5851], ["Al", 0.9044, 0.334, 0.6035], ["O", 0.8601, 0.456, 0.7267], ["Al", 0.4243, 0.2843, 0.8933], ["Sc", 0.4803, 0.8797, 0.8949], ["O", 0.4541, 0.7419, 0.8396], ["O", 0.7374, 0.7451, 0.8962], ["O", 0.8009, 0.0796, 0.698], ["O", 0.0098, 0.2493, 0.8512], ["Al", 0.9955, 0.9593, 0.6084], ["Al", 0.6785, 0.1488, 0.7269], ["O", 0.884, 0.7013, 0.5695], ["Al", 0.7773, 0.4075, 0.678], ["Sc", 0.1954, 0.0554, 0.6578], ["O", 0.1639, 0.0065, 0.5925], ["O", 0.6799, 0.3113, 0.7113], ["Sc", 0.366, 0.3904, 0.5248], ["O", 0.7501, 0.8017, 0.7036], ["O", 0.9817, 0.7358, 0.9069], ["O", 0.8735, 0.7531, 0.8208], ["Sc", 0.9225, 0.6088, 0.8638], ["O", 0.2846, 0.7545, 0.4792], ["O", 0.6475, 0.8273, 0.8005], ["O", 0.6369, 0.1088, 0.452], ["Al", 0.7826, 0.4766, 0.7771], ["Al", 0.8691, 0.3695, 0.5114], ["O", 0.6287, 0.1389, 0.9789], ["Al", 0.5522, 0.6893, 0.7908], ["O", 0.6249, 0.6249, 0.452], ["Al", 0.6664, 0.411, 0.8658], ["Al", 0.9568, 0.0919, 0.8611], ["O", 0.7977, 0.7436, 0.4876]]}, "structure_after_r2scan": {"lattice_angstrom": [[10.88, 0.0, 0.0], [0.0, 10.88, 0.0], [0.0, 0.0, 31.235]], "sites_fractional": [["Si", 0.0143, 0.027, 0.4333], ["Si", 0.2302, 0.2246, 0.4403], ["Si", 0.022, 0.5096, 0.4351], ["Si", 0.2268, 0.7196, 0.4334], ["Si", 0.5345, 0.005, 0.4366], ["Si", 0.732, 0.2198, 0.433], ["Si", 0.5204, 0.526, 0.4378], ["Si", 0.7391, 0.7207, 0.4381], ["Si", 0.1331, 0.3691, 0.3936], ["Si", 0.3782, 0.1168, 0.3979], ["Si", 0.1231, 0.8738, 0.3942], ["Si", 0.3772, 0.6227, 0.3916], ["Si", 0.6227, 0.3745, 0.3957], ["Si", 0.8766, 0.127, 0.3879], ["Si", 0.6379, 0.8686, 0.3927], ["Si", 0.877, 0.6161, 0.393], ["Si", 0.0032, 0.2552, 0.3476], ["Si", 0.2518, 0.9988, 0.3504], ["Si", 0.9973, 0.7498, 0.3494], ["Si", 0.2521, 0.4971, 0.3484], ["Si", 0.4963, 0.248, 0.3511], ["Si", 0.7521, 0.9971, 0.3471], ["Si", 0.5017, 0.7515, 0.3488], ["Si", 0.748, 0.4956, 0.3492], ["Si", 0.125, 0.125, 0.3048], ["Si", 0.375, 0.375, 0.3048], ["Si", 0.125, 0.625, 0.3048], ["Si", 0.375, 0.875, 0.3048], ["Si", 0.625, 0.125, 0.3048], ["Si", 0.875, 0.375, 0.3048], ["Si", 0.625, 0.625, 0.3048], ["Si", 0.875, 0.875, 0.3048], ["Si", 0.0, 0.0, 0.2612], ["Si", 0.25, 0.25, 0.2612], ["Si", 0.0, 0.5, 0.2612], ["Si", 0.25, 0.75, 0.2612], ["Si", 0.5, 0.0, 0.2612], ["Si", 0.75, 0.25, 0.2612], ["Si", 0.5, 0.5, 0.2612], ["Si", 0.75, 0.75, 0.2612], ["Si", 0.125, 0.375, 0.2177], ["Si", 0.375, 0.125, 0.2177], ["Si", 0.125, 0.875, 0.2177], ["Si", 0.375, 0.625, 0.2177], ["Si", 0.625, 0.375, 0.2177], ["Si", 0.875, 0.125, 0.2177], ["Si", 0.625, 0.875, 0.2177], ["Si", 0.875, 0.625, 0.2177], ["Si", 0.0, 0.25, 0.1742], ["Si", 0.25, 0.0, 0.1742], ["Si", 0.0, 0.75, 0.1742], ["Si", 0.25, 0.5, 0.1742], ["Si", 0.5, 0.25, 0.1742], ["Si", 0.75, 0.0, 0.1742], ["Si", 0.5, 0.75, 0.1742], ["Si", 0.75, 0.5, 0.1742], ["Si", 0.125, 0.125, 0.1306], ["Si", 0.375, 0.375, 0.1306], ["Si", 0.125, 0.625, 0.1306], ["Si", 0.375, 0.875, 0.1306], ["Si", 0.625, 0.125, 0.1306], ["Si", 0.875, 0.375, 0.1306], ["Si", 0.625, 0.625, 0.1306], ["Si", 0.875, 0.875, 0.1306], ["Si", 0.9965, 0.0064, 0.0861], ["Si", 0.2488, 0.2531, 0.0848], ["Si", 0.9998, 0.4993, 0.0894], ["Si", 0.2514, 0.7515, 0.0867], ["Si", 0.4993, 0.001, 0.087], ["Si", 0.7466, 0.2513, 0.0855], ["Si", 0.4959, 0.5021, 0.0845], ["Si", 0.7444, 0.7538, 0.0868], ["Si", 0.1205, 0.3844, 0.042], ["Si", 0.3789, 0.1265, 0.0425], ["Si", 0.1276, 0.8834, 0.0455], ["Si", 0.3689, 0.6261, 0.0386], ["Si", 0.6189, 0.3747, 0.0406], ["Si", 0.8723, 0.1296, 0.0392], ["Si", 0.6204, 0.878, 0.0404], ["Si", 0.8712, 0.6218, 0.0486], ["Si", 0.9756, 0.2848, 0.9986], ["Si", 0.2732, 0.9832, 0.0008], ["Si", 0.0009, 0.7469, 0.0098], ["Si", 0.2026, 0.5416, 0.9974], ["Si", 0.509, 0.2358, 0.9949], ["Si", 0.7213, 0.0261, 0.9972], ["Si", 0.4747, 0.7737, 0.9962], ["Si", 0.7664, 0.488, 0.0024], ["Al", 0.0461, 0.8698, 0.8824], ["Al", 0.0484, 0.3895, 0.8257], ["O", 0.9306, 0.9732, 0.5543], ["O", 0.3574, 0.4362, 0.8795], ["O", 0.8656, 0.3863, 0.9806], ["O", 0.4757, 0.4118, 0.6523], ["O", 0.5291, 0.1549, 0.7023], ["Al", 0.8455, 0.8462, 0.9289], ["Sc", 0.2345, 0.3138, 0.7296], ["O", 0.3543, 0.8188, 0.5561], ["O", 0.0896, 0.0249, 0.888], ["O", 0.0444, 0.8272, 0.6316], ["Al", 0.4884, 0.8915, 0.532], ["O", 0.0303, 0.2513, 0.9519], ["O", 0.8038, 0.253, 0.4784], ["Al", 0.5998, 0.9901, 0.8044], ["Al", 0.1649, 0.8141, 0.7306], ["O", 0.747, 0.3868, 0.6158], ["O", 0.2318, 0.4982, 0.9494], ["Al", 0.552, 0.5645, 0.6393], ["Al", 0.9819, 0.865, 0.8009], ["Al", 0.1752, 0.6181, 0.6778], ["O", 0.5914, 0.2878, 0.8877], ["O", 0.6786, 0.5525, 0.677], ["O", 0.8867, 0.2598, 0.5533], ["Al", 0.4809, 0.0398, 0.6645], ["Al", 0.692, 0.9458, 0.5935], ["O", 0.0498, 0.1817, 0.7264], ["O", 0.6464, 0.9747, 0.8602], ["O", 0.2083, 0.9797, 0.7169], ["O", 0.5358, 0.3113, 0.5531], ["Al", 0.2783, 0.7914, 0.8354], ["Al", 0.5354, 0.1561, 0.5706], ["Al", 0.2531, 0.7105, 0.53], ["O", 0.6686, 0.3988, 0.8069], ["O", 0.6815, 0.084, 0.5622], ["O", 0.1438, 0.6052, 0.6222], ["O", 0.4628, 0.4833, 0.4828], ["Al", 0.502, 0.394, 0.789], ["O", 0.4411, 0.2786, 0.8189], ["Al", 0.3687, 0.2992, 0.6296], ["O", 0.6788, 0.0998, 0.777], ["Sc", 0.0331, 0.5067, 0.7422], ["O", 0.8132, 0.4666, 0.882], ["O", 0.7079, 0.5653, 0.9633], ["Al", 0.4247, 0.58, 0.856], ["Al", 0.672, 0.6778, 0.7159], ["O", 0.1155, 0.6234, 0.4478], ["O", 0.5034, 0.9266, 0.479], ["O", 0.2724, 0.7393, 0.6938], ["O", 0.2548, 0.5509, 0.542], ["O", 0.4264, 0.3654, 0.7391], ["O", 0.0322, 0.8939, 0.7498], ["Al", 0.3532, 0.1496, 0.8204], ["Al", 0.3102, 0.9565, 0.5845], ["O", 0.3688, 0.8744, 0.9841], ["O", 0.4356, 0.0335, 0.5558], ["Al", 0.7525, 0.8454, 0.8474], ["Sc", 0.7249, 0.6641, 0.5439], ["O", 0.5174, 0.7102, 0.7352], ["O", 0.0757, 0.671, 0.7214], ["O", 0.4462, 0.9358, 0.7124], ["Al", 0.6512, 0.4173, 0.5702], ["O", 0.0721, 0.4818, 0.8731], ["O", 0.4378, 0.284, 0.9531], ["O", 0.4758, 0.1775, 0.6226], ["O", 0.1178, 0.1257, 0.4513], ["O", 0.1727, 0.4635, 0.6986], ["O", 0.9108, 0.8244, 0.9787], ["O", 0.3135, 0.1724, 0.8755], ["O", 0.6154, 0.9695, 0.6441], ["Sc", 0.927, 0.3228, 0.9073], ["O", 0.0165, 0.4381, 0.584], ["O", 0.2808, 0.2297, 0.6718], ["Al", 0.5203, 0.3186, 0.697], ["Al", 0.3417, 0.9745, 0.7554], ["Al", 0.7591, 0.9377, 0.6734], ["O", 0.0999, 0.6498, 0.9886], ["Al", 0.2205, 0.5147, 0.8954], ["O", 0.9315, 0.9823, 0.4748], ["O", 0.8339, 0.1719, 0.8916], ["O", 0.8853, 0.9319, 0.877], ["O", 0.2707, 0.6441, 0.8652], ["Al", 0.033, 0.7104, 0.5955], ["O", 0.1026, 0.753, 0.5451], ["O", 0.6271, 0.8357, 0.5574], ["O", 0.8288, 0.9354, 0.623], ["O", 0.4873, 0.0431, 0.9157], ["O", 0.3519, 0.9734, 0.6385], ["O", 0.7541, 0.4729, 0.5309], ["O", 0.5757, 0.5516, 0.8816], ["Al", 0.4297, 0.7787, 0.6942], ["Sc", 0.838, 0.1035, 0.5232], ["O", 0.5219, 0.7424, 0.9452], ["O", 0.106, 0.8116, 0.8344], ["O", 0.242, 0.1156, 0.7795], ["Sc", 0.9524, 0.8285, 0.5157], ["O", 0.2761, 0.8326, 0.7774], ["O", 0.6971, 0.6149, 0.7686], ["O", 0.9716, 0.452, 0.4794], ["Al", 0.9397, 0.1705, 0.6852], ["O", 0.5939, 0.5623, 0.5846], ["Al", 0.6367, 0.6427, 0.9234], ["O", 0.012, 0.087, 0.6459], ["O", 0.4876, 0.702, 0.6508], ["O", 0.2802, 0.2834, 0.4848], ["Al", 0.0896, 0.0554, 0.7598], ["O", 0.44, 0.0181, 0.8012], ["O", 0.9095, 0.3134, 0.6606], ["O", 0.4705, 0.5466, 0.8028], ["O", 0.3017, 0.9062, 0.8775], ["O", 0.7467, 0.9711, 0.9482], ["O", 0.2271, 0.0458, 0.9576], ["O", 0.9846, 0.0326, 0.8079], ["O", 0.1409, 0.3931, 0.7803], ["O", 0.93, 0.4942, 0.8042], ["O", 0.2821, 0.3627, 0.5893], ["Al", 0.2467, 0.0462, 0.9032], ["Sc", 0.6566, 0.1132, 0.9083], ["Al", 0.1693, 0.48, 0.5847], ["Al", 0.9038, 0.3417, 0.603], ["O", 0.8601, 0.4631, 0.726], ["Al", 0.4241, 0.2915, 0.8961], ["Sc", 0.4825, 0.8841, 0.8951], ["O", 0.455, 0.7479, 0.8389], ["O", 0.7341, 0.7524, 0.8968], ["O", 0.8002, 0.0865, 0.6974], ["O", 0.0115, 0.2549, 0.851], ["Al", 0.9944, 0.9647, 0.608], ["Al", 0.6784, 0.1559, 0.7267], ["O", 0.8832, 0.7073, 0.5684], ["Al", 0.777, 0.414, 0.6774], ["Sc", 0.1946, 0.0618, 0.6574], ["O", 0.1627, 0.0116, 0.5925], ["O", 0.6796, 0.318, 0.7105], ["Sc", 0.3644, 0.3957, 0.5236], ["O", 0.7491, 0.8082, 0.7027], ["O", 0.9806, 0.7401, 0.9063], ["O", 0.8737, 0.7583, 0.8213], ["Sc", 0.924, 0.6128, 0.8638], ["O", 0.2854, 0.7586, 0.4786], ["O", 0.6484, 0.8331, 0.801], ["O", 0.6363, 0.1128, 0.4513], ["Al", 0.7826, 0.4831, 0.7766], ["Al", 0.8678, 0.3744, 0.5104], ["O", 0.6295, 0.1437, 0.9796], ["Al", 0.5531, 0.6956, 0.7906], ["O", 0.6255, 0.6287, 0.4523], ["Al", 0.6656, 0.4163, 0.8654], ["Al", 0.9573, 0.0979, 0.861], ["O", 0.7981, 0.7498, 0.4866]]}, "definitions": "The barrier for holes is the channel's valence edge less the insulator's, and that for electrons is the insulator's conduction edge less the channel's. By our own rule, the glass's valence edge passes over one filled level for every 20 anions, which in oxides usually puts it 0.2 to 0.7 eV under the highest, and with nitrogen can put it further. Its conduction edge passes over up to as many empty levels that are spread over fewer than ten atoms.", "run_times": ["r²SCAN and HSE06 on the channel's crystal in our DFT code (8 atoms): 26 s on 16 vCPUs (Intel Xeon).", "melt, quench and vibrations of the glass with PET-MAD, 6 runs (125 atoms): 2,991 to 3,122 s each on 4 vCPUs (AMD EPYC).", "r²SCAN relaxation of the glass in our DFT code, 6 runs (125 atoms): 108 to 453 s each on 16 vCPUs (AMD EPYC, Intel Xeon).", "levels of the glass in our DFT code, once with HSE06 and twice with dielectric-dependent PBE0, 6 runs (125 atoms): 178 to 411 s each on 16 vCPUs (AMD EPYC, Intel Xeon).", "melt and quench of the insulator on the channel with PET-MAD, 10 runs (239 atoms): 717 to 1,702 s each on 16 vCPUs (AMD EPYC, Intel Xeon).", "r²SCAN relaxation of the stack in our DFT code, 10 runs (239 atoms): 84 to 272 s each on 16 vCPUs (AMD EPYC, Intel Xeon)."]}